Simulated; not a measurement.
{"formula": "Lu2Mo3O12", "space_group": "Pbcn", "property": "point defect", "of": {"defect": "F on O's site", "site": ["O", "8d", 0.2364, 0.3216, 0.4826]}, "method": {"name": "HSE06 supercell at one k-point, with the atoms held where r²SCAN left them after a search in PBEsol, and corrected for its size", "program": "VASP 6.6.1, with our DFT code for the band gap and the permittivities, and pydefect 0.10.1 for the correction"}, "notes": ["The remaining notes are on the crystal's structure and ground state.", "In a wide-gap oxide of Ti, V, Nb, Ta, Mo or W, the gap in r²SCAN is typically 0 to 15% below the measured edge of absorption, by our tests."], "caution": "Some of these results are doubtful; see the notes after them.", "structure": {"cell": {"a": 13.753, "b": 9.877, "c": 9.982}, "sites": [["Lu", "8d", 0.1183, 0.2492, 0.0338], ["Mo", "4c", 0, 0.974, 0.25], ["Mo", "8d", 0.1439, 0.3939, 0.383], ["O", "8d", 0.0312, 0.3221, 0.4268], ["O", "8d", 0.0602, 0.1286, 0.8682], ["O", "8d", 0.0858, 0.0778, 0.1684], ["O", "8d", 0.1399, 0.4298, 0.9102], ["O", "8d", 0.1668, 0.3616, 0.2122], ["O", "8d", 0.2364, 0.3216, 0.4826]], "relaxed_in": "r²SCAN", "starting_structure": "a calculated one from the Materials Project"}, "values": {"stable_charges": null, "transition_levels": null}, "ground_state": {"method": "r²SCAN", "program": "our DFT code", "energy_above_hull_meV_per_atom": 0, "magnetic_order": "none"}, "notes_on_the_results": {"notes": ["Charges from +1 to −1 were calculated, in a supercell of 68 atoms whose images lie 9.9 Å apart. There, at one mean-value k-point, away from Γ, VASP relaxed 15 defect structures with PBEsol, and then, with r²SCAN, the best at each charge that the defect held. A relaxation stops, often at its first step in the second functional, once it is predicted to gain under 4 meV more in the first or 8 meV in the second, and that gain is counted. One that runs out of steps may have up to 50 meV left. The size correction (after Kumagai and Oba) uses a static permittivity of 6.7 to 7.3 by axis. Of three sites it is on the one that is lowest at a charge of +1, by 0.01 and 0.06 eV in PBEsol. Its other charges were started only there, and on another site its levels may differ. Of the six sites that O has, only three were calculated.", "VASP then ran HSE06 on three of the defect's structures and on the perfect cell, with the atoms held. Those are the states that were stable in r²SCAN or might become so, and the hybrid hasn't tested any other charge. The valence-band top is the perfect cell's highest level, moved by r²SCAN's step from its k-point to the true top, and the gap of 5.5 eV is HSE06's by our DFT code.", "Its levels in HSE06 aren't settled, since not every run finished soundly.", "Counting from the valence-band top, the study from r²SCAN's energies, in the same gap, has (+1/0) at 4.07 eV; (0/−1) at 5.29 eV. Not all of that study's levels are settled.", "These further numbers aren't settled. By HSE06's own states, at +1 and 0, (+1/0) lies 1.45 eV below the conduction-band bottom."], "on_the_method": {"known_error": "Twenty donors' levels were 0.13 eV from measured ones on average, but the eight deeper than 0.1 eV were 0.3 off and the worst 1.2."}}, "run_times": {"this_property": ["Our DFT code, r²SCAN single point (68 atoms, 8 k-points): 43 s on 4 vCPUs (Intel Xeon 6975P-C).", "Our DFT code, HSE06 single point with band energies (68 atoms, 4 k-points, bands at 4 k-points): 17 min on 32 vCPUs (AMD EPYC).", "Our DFT code, r²SCAN single point with band energies (68 atoms, 3×3×3 k-mesh, bands at 4 k-points): 2.1 min on 4 vCPUs (Intel Xeon Platinum 8259CL).", "Our DFT code, r²SCAN DFPT Γ-point phonons, permittivity and Born charges with their ground state (68 atoms, 8 k-points, further k-points of its own for the field's response): 8.0 min on 16 vCPUs (AMD EPYC).", "pydefect, finite-size charge corrections, 16 runs: 2 to 3 s each on 4 vCPUs, summing to 34 s.", "Its runs, timed or not, include those on the perfect crystal, and the semilocal search for the defect's structures."]}}